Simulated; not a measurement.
{"formula": "Y2C", "space_group": "R-3m", "property": "vacancy", "of": {"defect": "C vacancy", "charge": 0}, "method": {"name": "r²SCAN+rVV10 supercell, relaxed in a fixed cell", "program": "dft", "known_error": "In 25 pure metals the vacancy's energy was 0.3 eV from the measured one on average and up to 1.1 eV off; no alloy or metallic compound was checked, and of magnetic compounds only two oxides, whose O vacancies were 0.3 and 0.9 eV too high."}, "notes": ["It is in a ferromagnetic supercell of 48 atoms that repeats every 10.3 Å.", "In the compound the chemical potential of C is at most its element's, and wherever it is lower, the vacancy costs less by as much."], "caution": "The crystal's structure or ground state is in some doubt; see the notes after the results.", "structure": {"cell": {"a": 3.609, "c": 18.311}, "sites": [["Y", "6c", 0, 0, 0.2601], ["C", "3a", 0, 0, 0]], "relaxed_in": "r²SCAN+rVV10", "starting_structure": "a measured one from the Crystallography Open Database"}, "values": {"formation_energy_with_its_atom_put_in_its_element_eV": 1.73, "the_same_with_no_atom_moved_eV": 2.0, "element_as": "graphite (space group P6_3/mmc)", "change_of_net_moment_muB": -0.1}, "ground_state": {"method": "r²SCAN+rVV10", "program": "dft", "energy_above_hull_meV_per_atom": 0, "magnetic_order": "ferromagnetic"}, "notes_on_the_results": {"notes": ["Relaxing moves the nearest atoms: 6 Y by 0.11 Å outwards.", "A learned potential (PET-OMat) gave DFT its first guess, and found no other low minimum by pushing the atoms around this vacancy.", "The remaining notes are on the crystal's structure and ground state.", "Learned potentials relaxed some other structures of this formula and put them higher, and DFT didn't calculate them, so one may still be lower.", "DFT often gives a metal weak moments that the real one lacks, so this one's may not be real."]}, "run_times": {"this_property": ["The learned potential PET-OMat, relaxations of a supercell with a vacancy (47 atoms, 1 defect position): 25 s on 16 vCPUs (AMD EPYC).", "r²SCAN+rVV10 relaxation in a fixed cell, 2 runs (3×3×3 k-mesh, spin-polarised): 4.0 min (47 atoms, 4 steps) and 7.8 min (48 atoms, 3 steps) on 16 vCPUs (Intel Xeon).", "r²SCAN+rVV10 single point, 3 runs (spin-polarised): from 11 s (3 atoms, 432 k-points) to 12 min (47 atoms, 3×3×3 k-mesh) on 4 vCPUs (Intel Xeon), summing to 13 min.", "r²SCAN+rVV10 single point (47 atoms, 128 k-points, spin-polarised): 7.7 min on 16 vCPUs (Intel Xeon).", "Together these used 6.2 vCPU-hours.", "Its runs, timed or not, include those on the perfect crystal, but not any shared ones behind its element's energy."]}}